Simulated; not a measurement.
{"formula": "Y3Mg2Sb3O14", "space_group": "R-3m", "property": "Seebeck coefficient against doping and temperature", "of": {"carriers": "holes"}, "method": {"name": "Boltzmann equation at a constant relaxation time, on r²SCAN's bands with spin–orbit coupling", "program": "The DFT code and BoltzTraP2 26.3.1", "known_error": "In our only tests with gaps over 1 eV in r²SCAN, on three oxides and TiCoSb, whose gaps reach 2.2 eV, it fell short of all 14 measured coefficients, typically by a third."}, "notes": ["BoltzTraP2 interpolated the bands from 114 k-points that symmetry leaves distinct, and misses further points near the edges by about 3 meV.", "Each mass is that of one parabolic band with as many holes and the same conductivity or Seebeck coefficient.", "The values without an axis are for grains of all orientations side by side.", "While one sign of carrier conducts, the coefficient depends on how the relaxation time changes with energy, and not on its length. The second set of values has scattering in proportion to the density of states, which in doped crystals missed measurements by more, nearly always falling short, and sometimes had the wrong sign.", "Doping only moves the Fermi level in the static crystal's bands, which is crude at 10²¹ per cm³. Phonon drag and polarons are left out, and whether the crystal can be so doped or so heated isn't calculated.", "The remaining notes are on the crystal's structure and ground state.", "The gap in r²SCAN is typically 20 to 30% too narrow, by our tests."], "caution": "Some of these results are doubtful; see the notes after them.", "values": {"net_doping_per_cm3": [1e+18, 1e+19, 1e+20, 1e+21], "seebeck_coefficient_microvolt_per_K": {"300 K": [740, 542, 344, 157], "600 K": [799, 600, 402, 204], "900 K": [827, 629, 430, 231]}, "seebeck_coefficient_with_scattering_by_density_of_states_microvolt_per_K": {"300 K": [691, 493, 297, 120], "600 K": [768, 570, 372, 177], "900 K": [803, 605, 406, 209]}, "seebeck_coefficient_by_axis_microvolt_per_K": {"a": {"300 K": [745, 547, 350, 162], "600 K": [809, 611, 412, 215], "900 K": [840, 642, 444, 245]}, "c": {"300 K": [737, 539, 342, 155], "600 K": [793, 595, 396, 197], "900 K": [819, 620, 422, 222]}}, "conductivity_over_relaxation_time_1e18_per_ohm_m_s": {"300 K": [0.013, 0.13, 1.3, 12], "600 K": [0.01, 0.1, 1.0, 9.7], "900 K": [0.008, 0.08, 0.79, 7.5]}, "conductivity_over_relaxation_time_by_axis_1e18_per_ohm_m_s": {"a": {"300 K": [0.0067, 0.067, 0.67, 6.5], "600 K": [0.0057, 0.057, 0.56, 5.4], "900 K": [0.0046, 0.046, 0.46, 4.4]}, "c": {"300 K": [0.026, 0.26, 2.6, 24], "600 K": [0.02, 0.2, 2.0, 18], "900 K": [0.015, 0.15, 1.5, 14]}}, "fermi_level_below_the_valence_band_top_eV": {"300 K": [-0.16, -0.1, -0.04, 0.03], "600 K": [-0.38, -0.26, -0.14, -0.01], "900 K": [-0.61, -0.43, -0.25, -0.07]}, "conductivity_mass_in_electron_masses": {"300 K": [2.2, 2.2, 2.2, 2.3], "600 K": [2.7, 2.7, 2.7, 2.9], "900 K": [3.5, 3.5, 3.6, 3.8]}, "seebeck_mass_in_electron_masses": {"300 K": [6.7, 6.7, 6.7, 6.5], "600 K": [5.3, 5.3, 5.3, 5.0], "900 K": [4.4, 4.4, 4.4, 4.2]}, "highest_power_factor_over_relaxation_time_1e10_W_per_m_K2_s": {"300 K": 31, "600 K": 40, "900 K": 40}, "doping_at_that_power_factor_per_cm3": {"300 K": 1e+21, "600 K": 1e+21, "900 K": 1e+21}, "seebeck_coefficient_at_that_power_factor_microvolt_per_K": {"300 K": 160, "600 K": 204, "900 K": 231}, "gap_of_these_bands_eV": 3.88}, "structure": {"cell": {"a": 7.315, "c": 17.252}, "sites": [["Y", "9d", 0.5, 0, 0.5], ["Mg", "3a", 0, 0, 0], ["Mg", "3b", 0, 0, 0.5], ["Sb", "9e", 0.5, 0, 0], ["O", "6c", 0, 0, 0.1168], ["O", "18h", 0.136, 0.864, 0.6891], ["O", "18h", 0.146, 0.854, 0.4444]], "relaxed_in": "r²SCAN", "starting_structure": "a guess, made by putting other elements into another crystal's structure, and relaxing or resizing it with learned potentials"}, "ground_state": {"method": "r²SCAN", "program": "dft", "energy_above_hull_meV_per_atom": 0, "magnetic_order": "none"}, "notes_on_the_results": {"notes": ["The bands have a gap of 3.88 eV, against a gap of 3.87 eV without spin–orbit coupling.", "Within 0.3 eV of their top, the valence bands have maxima at the zone-boundary point k = (0, 0, 1.5) (one valley, shared by 2 bands), at Γ (one valley, shared by 2 bands, 0.02 eV lower), at Γ (one valley, 0.20 eV lower), at a point near k = (0.27, 0, 0.67) (6 valleys, 0.23 eV lower) and further off at other points. Here k is in the reciprocal axes of the conventional cell. Valleys with a barrier of under 15 meV between them count as one.", "The highest power factor is sought among the dopings of 10¹⁷ to 10²¹ per cm³ that give the coefficient the carriers' own sign, and leave the Fermi level within 0.5 eV of the gap. At 600 and 900 K it is still rising at one of those limits."]}, "run_times": {"this_property": ["r²SCAN+SOC single point with band energies, 3 runs (22 atoms, 50 k-points): from 16 s (bands at 19 k-points) to 48 s (bands at 105 k-points) on 16 vCPUs (AMD EPYC), summing to 83 s.", "BoltzTraP2, band interpolation and Boltzmann transport (22 atoms, 16 bands, 114 irreducible k-points): 6 s on 4 vCPUs (AMD EPYC).", "BoltzTraP2, band interpolation and search for valleys (22 atoms, 16 bands, 114 irreducible k-points): 3 s on 4 vCPUs (AMD EPYC).", "Together these used 23 vCPU-minutes."]}}